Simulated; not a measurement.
{"formula": "Mg3MnO4", "space_group": "I4/mmm", "property": "quasiparticle band gap", "method": {"name": "G₀W₀ from r²SCAN, without phonons or spin–orbit coupling, but for the values that name the coupling", "program": "VASP 6.6.1", "known_error": "In our tests on 16 magnetic insulators of 3d metals, G₀W₀ from r²SCAN missed the measured gap, mostly an optical one, by 0.35 eV on average and by 1.1 at worst, and was usually too narrow."}, "notes": ["The d orbitals of Mn are filled as in the ground state, but neither r²SCAN nor G₀W₀ has a U.", "Whether the gap is direct is judged in the zone of the magnetic cell, which is twice as large as the crystal's primitive cell and folds its bands.", "Excitations within a partly filled d shell can absorb light far below this gap.", "VASP gives the quasiparticle levels, in the ground state's magnetic order, and our own scripts extrapolate them in k-points and basis and interpolate them between k-points.", "The remaining notes are on the crystal's structure and ground state.", "r²SCAN+U can choose the wrong magnetic order, or give one to a crystal that really has none."], "values": {"band_gap_eV": 4.06, "gap_type": "indirect", "least_direct_gap_eV": 4.18, "numerical_error_eV": 0.07, "band_gap_with_spin_orbit_eV": 4.05, "band_gap_in_r²SCAN_eV": 2.31, "quasiparticle_weight_at_valence_top": 0.74, "quasiparticle_weight_at_conduction_bottom": 0.84}, "structure": {"cell": {"a": 4.278, "c": 8.567}, "sites": [["Mg", "2a", 0, 0, 0], ["Mg", "4d", 0, 0.5, 0.25], ["Mn", "2b", 0, 0, 0.5], ["O", "4c", 0, 0.5, 0], ["O", "4e", 0, 0, 0.2408]], "relaxed_in": "r²SCAN+U (U = 1.7 eV on Mn)", "starting_structure": "a calculated one from the Materials Project"}, "ground_state": {"method": "r²SCAN+U", "program": "our DFT code", "energy_above_hull_meV_per_atom": 24, "band_gap_eV": 2.92, "magnetic_order": "antiferromagnetic"}, "notes_on_the_results": {"notes": ["By their charge within the atoms' spheres, at the nearest k-points that were calculated, the states at the top are 70% Mn d and 19% O p, and those at the bottom 24% O s. At the bottom, most of the charge lies between the spheres. At the k-points that were calculated, the lowest empty level with 35% or more of its charge in d orbitals lies 1.85 eV above the bottom. It has 72% in them, with most on Mn. In r²SCAN that margin is 0.81 eV. In these runs r²SCAN's own gap is 2.31 eV. The electrons' permittivity ε∞, in the RPA on r²SCAN's orbitals, is 3.4 on the finest mesh. The quasiparticles' weights Z are 0.74 at the top and 0.84 at the bottom.", "Convergence: meshes of 4 and 16 k-points, with the screening and the empty bands cut off at 100 eV, put the two edge states 3.86 eV apart. Extrapolating the mesh changes that by +0.01 eV, and extrapolating the basis by +0.19 eV. These steps are numerical, and only their sum is G₀W₀'s gap. The basis's effect was found on a coarse mesh, with cutoffs of up to 360 eV, and carried to these states by a fit on their orbitals. The gap's numerical error is about ±0.07 eV, mostly from the basis.", "With spin–orbit coupling and the spins along c, the gap is 4.05 eV and the lowest empty d level lies 1.85 eV above the bottom. The shifts are those of like states in self-consistent r²SCAN+U, at the edges' k-points and others near them in energy. That run has a U of 4 eV, starts from the collinear filling of the d orbitals, and tries no other."]}, "run_times": {"this_property": ["Our DFT code, r²SCAN+U single point with band energies (16 atoms, 216 k-points, bands at 2 k-points, spin-polarised): 9 s on 16 vCPUs (Intel Xeon)."]}}